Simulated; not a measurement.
{"material": "amorphous Hf₀.₇Sr₀.₃O₁.₇ on 4H-SiC", "family": "amorphous insulators on GaN and silicon carbide", "design": {"channel": "4H-SiC", "host": "Hf", "guest": "Sr", "share": 0.3, "nitrogen": 0}, "what": "one periodic stack of amorphous Hf₀.₇Sr₀.₃O₁.₇ and 4H-SiC(0001), with two interfaces", "formula": "Hf24Sr10C120H24O70Si120", "method": "Quenched from the melt with the learned potential PET-MAD, and partly relaxed in r²SCAN with the channel's inner planes held. The barriers use this stack's line-up, HSE06 edges for the channel, and dielectric-dependent PBE0 edges for the vibrating glass. The channel is two mirrored halves, whose backs are capped with hydrogen and face each other across a gap.", "check_against_measurements": {"summary": "Barriers for holes were compared with 18 photoemission values from three groups, mostly of simple oxides on GaN. A change of insulator within one group's values was 0.63 eV off, against 1.03 eV for predicting no change, but among the metal oxides alone it was hardly better than predicting no change. Barriers for electrons failed the same check (1.6 eV off, no better than no change), and oxynitrides, the interface's own dipole and the other properties are unchecked.", "properties": {"barrier for holes": {"bar": "missed, with an error in a change of 0.63 eV, where 0.5 was allowed and predicting no change gives 1.03", "least_change_taken_as_resolved": "0.65 eV"}}, "failed": {"barrier for electrons": "an error in a change of 1.63 eV, against a bar of 0.50 and 1.60 for predicting no change"}}, "known_limit": "Against 12 measured cases on GaN and SiC, ten of this method's conduction edges were within about 0.8 eV, as often high as low. MgO's was about 3 eV too low, and that of an oxide of Al and Ti 1.5 eV too high. So a change in the barrier for electrons between insulators was no better than predicting none.", "caveats": ["By our own rule, a cell is partly crystallised if its cations' strongest Bragg peak is over half a perfect crystal's. Glassy ones have 0.15 to 0.4 of it, and some lie between.", "The hybrid's gaps of these glasses can miss those of real films by about 2 eV either way. Silica's is 9.9 eV against a measured 8.9 (Afanas'ev and Stesmans, 2000), and MgO's barriers on GaN are 2.3 eV for holes and 0.1 for electrons, against a measured 1.2 and 2.8 (Supardan and colleagues, 2019)."], "against_photoemission": "This very pair wasn't compared. In the check's HfO₂ on 4H-SiC, the insulator's conduction edge over the channel's valence edge is 0.23 eV above one group's measured value, and the barrier for holes is 0.57 eV above one group's measured value. This design may miss by another amount.", "quench_ps": 13.8, "partly_crystallised": false, "strongest_bragg_peak_of_the_cations": 0.337, "barriers_ev": {"electrons": 0.516, "holes": 2.419}, "r2scan_gap_at_one_k_point_ev": 2.532, "largest_force_left_ev_angstrom": 0.594, "structure_from_learned_potential": {"lattice_angstrom": [[9.228, 5.328, 0.0], [-9.228, 5.328, 0.0], [0.0, 0.0, 46.31]], "sites_fractional": [["Si", 0.0025, 0.5003, 0.592], ["Si", 0.1681, 0.8291, 0.5914], ["Si", 0.0025, 0.9981, 0.5909], ["Si", 0.1705, 0.3379, 0.5901], ["Si", 0.3375, 0.6692, 0.591], ["Si", 0.3322, 0.1706, 0.5909], ["Si", 0.5031, 0.5063, 0.5917], ["Si", 0.6702, 0.8359, 0.5927], ["Si", 0.505, 0.0039, 0.5927], ["Si", 0.6588, 0.3359, 0.5921], ["Si", 0.835, 0.6692, 0.5928], ["Si", 0.8433, 0.1666, 0.5931], ["C", 0.1684, 0.6649, 0.5774], ["C", 0.3357, 0.0019, 0.5793], ["C", 0.1662, 0.1675, 0.5772], ["C", 0.3372, 0.5037, 0.5777], ["C", 0.5043, 0.8372, 0.5787], ["C", 0.4973, 0.3367, 0.5772], ["C", 0.6696, 0.6705, 0.5784], ["C", 0.8352, 0.9992, 0.5783], ["C", 0.6726, 0.1711, 0.5802], ["C", 0.8333, 0.5005, 0.5797], ["C", 0.0026, 0.832, 0.5783], ["C", 0.0015, 0.3348, 0.5779], ["Si", 0.1667, 0.666, 0.5371], ["Si", 0.3338, 0.0003, 0.5378], ["Si", 0.1665, 0.1667, 0.537], ["Si", 0.3341, 0.5006, 0.5371], ["Si", 0.501, 0.8342, 0.5377], ["Si", 0.4994, 0.3341, 0.537], ["Si", 0.6672, 0.6675, 0.5376], ["Si", 0.8332, 0.9997, 0.5375], ["Si", 0.668, 0.1676, 0.5383], ["Si", 0.8333, 0.5001, 0.5381], ["Si", 0.0002, 0.8328, 0.5375], ["Si", 0.9997, 0.3334, 0.5374], ["C", 0.1667, 0.5, 0.5239], ["C", 0.3333, 0.8333, 0.5239], ["C", 0.1667, 1.0, 0.5239], ["C", 0.3333, 0.3333, 0.5239], ["C", 0.5, 0.6667, 0.5239], ["C", 0.5, 0.1667, 0.5239], ["C", 0.6667, 0.5, 0.5239], ["C", 0.8333, 0.8333, 0.5239], ["C", 0.6667, 1.0, 0.5239], ["C", 0.8333, 0.3333, 0.5239], ["C", 0.0, 0.6667, 0.5239], ["C", 0.0, 0.1667, 0.5239], ["Si", 0.1667, 0.5, 0.483], ["Si", 0.3333, 0.8333, 0.483], ["Si", 0.1667, 1.0, 0.483], ["Si", 0.3333, 0.3333, 0.483], ["Si", 0.5, 0.6667, 0.483], ["Si", 0.5, 0.1667, 0.483], ["Si", 0.6667, 0.5, 0.483], ["Si", 0.8333, 0.8333, 0.483], ["Si", 0.6667, 1.0, 0.483], ["Si", 0.8333, 0.3333, 0.483], ["Si", 0.0, 0.6667, 0.483], ["Si", 0.0, 0.1667, 0.483], ["C", 0.1667, 0.6667, 0.4694], ["C", 0.3333, 0.0, 0.4694], ["C", 0.1667, 0.1667, 0.4694], ["C", 0.3333, 0.5, 0.4694], ["C", 0.5, 0.8333, 0.4694], ["C", 0.5, 0.3333, 0.4694], ["C", 0.6667, 0.6667, 0.4694], ["C", 0.8333, 0.0, 0.4694], ["C", 0.6667, 0.1667, 0.4694], ["C", 0.8333, 0.5, 0.4694], ["C", 0.0, 0.8333, 0.4694], ["C", 0.0, 0.3333, 0.4694], ["Si", 0.1667, 0.6667, 0.4286], ["Si", 0.3333, 0.0, 0.4286], ["Si", 0.1667, 0.1667, 0.4286], ["Si", 0.3333, 0.5, 0.4286], ["Si", 0.5, 0.8333, 0.4286], ["Si", 0.5, 0.3333, 0.4286], ["Si", 0.6667, 0.6667, 0.4286], ["Si", 0.8333, 0.0, 0.4286], ["Si", 0.6667, 0.1667, 0.4286], ["Si", 0.8333, 0.5, 0.4286], ["Si", 0.0, 0.8333, 0.4286], ["Si", 0.0, 0.3333, 0.4286], ["C", 1.0, 0.5, 0.4152], ["C", 0.1667, 0.8333, 0.4152], ["C", 0.0, 0.0, 0.4152], ["C", 0.1667, 0.3333, 0.4152], ["C", 0.3333, 0.6667, 0.4152], ["C", 0.3333, 0.1667, 0.4152], ["C", 0.5, 0.5, 0.4152], ["C", 0.6667, 0.8333, 0.4152], ["C", 0.5, 1.0, 0.4152], ["C", 0.6667, 0.3333, 0.4152], ["C", 0.8333, 0.6667, 0.4152], ["C", 0.8333, 0.1667, 0.4152], ["Si", 1.0, 0.5, 0.3743], ["Si", 0.1667, 0.8333, 0.3743], ["Si", 0.0, 0.0, 0.3743], ["Si", 0.1667, 0.3333, 0.3743], ["Si", 0.3333, 0.6667, 0.3743], ["Si", 0.3333, 0.1667, 0.3743], ["Si", 0.5, 0.5, 0.3743], ["Si", 0.6667, 0.8333, 0.3743], ["Si", 0.5, 1.0, 0.3743], ["Si", 0.6667, 0.3333, 0.3743], ["Si", 0.8333, 0.6667, 0.3743], ["Si", 0.8333, 0.1667, 0.3743], ["C", 0.1667, 0.6667, 0.3607], ["C", 0.3333, 0.0, 0.3607], ["C", 0.1667, 0.1667, 0.3607], ["C", 0.3333, 0.5, 0.3607], ["C", 0.5, 0.8333, 0.3607], ["C", 0.5, 0.3333, 0.3607], ["C", 0.6667, 0.6667, 0.3607], ["C", 0.8333, 0.0, 0.3607], ["C", 0.6667, 0.1667, 0.3607], ["C", 0.8333, 0.5, 0.3607], ["C", 0.0, 0.8333, 0.3607], ["C", 0.0, 0.3333, 0.3607], ["H", 0.1667, 0.6667, 0.3376], ["H", 0.3333, 0.0, 0.3376], ["H", 0.1667, 0.1667, 0.3376], ["H", 0.3333, 0.5, 0.3376], ["H", 0.5, 0.8333, 0.3376], ["H", 0.5, 0.3333, 0.3376], ["H", 0.6667, 0.6667, 0.3376], ["H", 0.8333, 0.0, 0.3376], ["H", 0.6667, 0.1667, 0.3376], ["H", 0.8333, 0.5, 0.3376], ["H", 0.0, 0.8333, 0.3376], ["H", 0.0, 0.3333, 0.3376], ["Si", 0.9931, 0.4936, 0.9993], ["Si", 0.1635, 0.8348, 0.001], ["Si", 0.9978, 0.0021, 0.9994], ["Si", 0.1642, 0.3328, 0.0001], ["Si", 0.3325, 0.6696, 0.9999], ["Si", 0.3295, 0.1697, 0.9998], ["Si", 0.497, 0.5003, 0.0002], ["Si", 0.6672, 0.8341, 0.9996], ["Si", 0.4949, 0.0032, 0.9992], ["Si", 0.6647, 0.3346, 0.9991], ["Si", 0.8325, 0.664, 0.0017], ["Si", 0.83, 0.1636, 0.9997], ["C", 0.1628, 0.6655, 0.0127], ["C", 0.3302, 0.0023, 0.0138], ["C", 0.1641, 0.1675, 0.0138], ["C", 0.331, 0.5008, 0.0134], ["C", 0.5002, 0.8368, 0.0125], ["C", 0.4981, 0.3344, 0.0129], ["C", 0.6643, 0.6663, 0.0136], ["C", 0.831, 0.9989, 0.0135], ["C", 0.6639, 0.167, 0.013], ["C", 0.8305, 0.4976, 0.0143], ["C", 0.9974, 0.8346, 0.0137], ["C", 0.9975, 0.3304, 0.0135], ["Si", 0.1658, 0.6662, 0.054], ["Si", 0.333, 0.0006, 0.0544], ["Si", 0.1661, 0.1668, 0.0544], ["Si", 0.3328, 0.5, 0.0543], ["Si", 0.5004, 0.8343, 0.0539], ["Si", 0.4999, 0.3335, 0.0541], ["Si", 0.666, 0.6666, 0.0544], ["Si", 0.8329, 0.9998, 0.0543], ["Si", 0.6662, 0.1668, 0.054], ["Si", 0.8328, 0.4991, 0.0545], ["Si", 0.9997, 0.8339, 0.0545], ["Si", 0.9995, 0.3327, 0.0542], ["C", 0.1667, 0.5, 0.0678], ["C", 0.3333, 0.8333, 0.0678], ["C", 0.1667, 1.0, 0.0678], ["C", 0.3333, 0.3333, 0.0678], ["C", 0.5, 0.6667, 0.0678], ["C", 0.5, 0.1667, 0.0678], ["C", 0.6667, 0.5, 0.0678], ["C", 0.8333, 0.8333, 0.0678], ["C", 0.6667, 1.0, 0.0678], ["C", 0.8333, 0.3333, 0.0678], ["C", 0.0, 0.6667, 0.0678], ["C", 0.0, 0.1667, 0.0678], ["Si", 0.1667, 0.5, 0.1087], ["Si", 0.3333, 0.8333, 0.1087], ["Si", 0.1667, 1.0, 0.1087], ["Si", 0.3333, 0.3333, 0.1087], ["Si", 0.5, 0.6667, 0.1087], ["Si", 0.5, 0.1667, 0.1087], ["Si", 0.6667, 0.5, 0.1087], ["Si", 0.8333, 0.8333, 0.1087], ["Si", 0.6667, 1.0, 0.1087], ["Si", 0.8333, 0.3333, 0.1087], ["Si", 0.0, 0.6667, 0.1087], ["Si", 0.0, 0.1667, 0.1087], ["C", 0.1667, 0.6667, 0.1224], ["C", 0.3333, 0.0, 0.1224], ["C", 0.1667, 0.1667, 0.1224], ["C", 0.3333, 0.5, 0.1224], ["C", 0.5, 0.8333, 0.1224], ["C", 0.5, 0.3333, 0.1224], ["C", 0.6667, 0.6667, 0.1224], ["C", 0.8333, 0.0, 0.1224], ["C", 0.6667, 0.1667, 0.1224], ["C", 0.8333, 0.5, 0.1224], ["C", 0.0, 0.8333, 0.1224], ["C", 0.0, 0.3333, 0.1224], ["Si", 0.1667, 0.6667, 0.1631], ["Si", 0.3333, 0.0, 0.1631], ["Si", 0.1667, 0.1667, 0.1631], ["Si", 0.3333, 0.5, 0.1631], ["Si", 0.5, 0.8333, 0.1631], ["Si", 0.5, 0.3333, 0.1631], ["Si", 0.6667, 0.6667, 0.1631], ["Si", 0.8333, 0.0, 0.1631], ["Si", 0.6667, 0.1667, 0.1631], ["Si", 0.8333, 0.5, 0.1631], ["Si", 0.0, 0.8333, 0.1631], ["Si", 0.0, 0.3333, 0.1631], ["C", 1.0, 0.5, 0.1766], ["C", 0.1667, 0.8333, 0.1766], ["C", 0.0, 0.0, 0.1766], ["C", 0.1667, 0.3333, 0.1766], ["C", 0.3333, 0.6667, 0.1766], ["C", 0.3333, 0.1667, 0.1766], ["C", 0.5, 0.5, 0.1766], ["C", 0.6667, 0.8333, 0.1766], ["C", 0.5, 1.0, 0.1766], ["C", 0.6667, 0.3333, 0.1766], ["C", 0.8333, 0.6667, 0.1766], ["C", 0.8333, 0.1667, 0.1766], ["Si", 1.0, 0.5, 0.2175], ["Si", 0.1667, 0.8333, 0.2175], ["Si", 0.0, 0.0, 0.2175], ["Si", 0.1667, 0.3333, 0.2175], ["Si", 0.3333, 0.6667, 0.2175], ["Si", 0.3333, 0.1667, 0.2175], ["Si", 0.5, 0.5, 0.2175], ["Si", 0.6667, 0.8333, 0.2175], ["Si", 0.5, 1.0, 0.2175], ["Si", 0.6667, 0.3333, 0.2175], ["Si", 0.8333, 0.6667, 0.2175], ["Si", 0.8333, 0.1667, 0.2175], ["C", 0.1667, 0.6667, 0.2311], ["C", 0.3333, 0.0, 0.2311], ["C", 0.1667, 0.1667, 0.2311], ["C", 0.3333, 0.5, 0.2311], ["C", 0.5, 0.8333, 0.2311], ["C", 0.5, 0.3333, 0.2311], ["C", 0.6667, 0.6667, 0.2311], ["C", 0.8333, 0.0, 0.2311], ["C", 0.6667, 0.1667, 0.2311], ["C", 0.8333, 0.5, 0.2311], ["C", 0.0, 0.8333, 0.2311], ["C", 0.0, 0.3333, 0.2311], ["H", 0.1667, 0.6667, 0.2542], ["H", 0.3333, 0.0, 0.2542], ["H", 0.1667, 0.1667, 0.2542], ["H", 0.3333, 0.5, 0.2542], ["H", 0.5, 0.8333, 0.2542], ["H", 0.5, 0.3333, 0.2542], ["H", 0.6667, 0.6667, 0.2542], ["H", 0.8333, 0.0, 0.2542], ["H", 0.6667, 0.1667, 0.2542], ["H", 0.8333, 0.5, 0.2542], ["H", 0.0, 0.8333, 0.2542], ["H", 0.0, 0.3333, 0.2542], ["O", 0.6246, 0.2283, 0.7469], ["Hf", 0.9749, 0.5305, 0.8311], ["Hf", 0.7823, 0.2793, 0.9382], ["O", 0.4964, 0.5083, 0.964], ["Sr", 0.0086, 0.0967, 0.7793], ["O", 0.6717, 0.8374, 0.6292], ["O", 0.0595, 0.0212, 0.7362], ["O", 0.2131, 0.6019, 0.7437], ["O", 0.7789, 0.0791, 0.7525], ["Sr", 0.6954, 0.1326, 0.8595], ["O", 0.4871, 0.2083, 0.6837], ["O", 0.9723, 0.4725, 0.9649], ["O", 0.6252, 0.3361, 0.6266], ["O", 0.0678, 0.287, 0.738], ["Sr", 0.4814, 0.6059, 0.8624], ["Hf", 0.3251, 0.5155, 0.9378], ["O", 0.1261, 0.5868, 0.8015], ["Hf", 0.444, 0.4971, 0.7677], ["O", 0.8144, 0.7051, 0.9093], ["O", 0.1161, 0.0409, 0.6816], ["O", 0.1713, 0.34, 0.6251], ["Hf", 0.0483, 0.5641, 0.7157], ["O", 0.4746, 0.8312, 0.8687], ["Hf", 0.1683, 0.2092, 0.7128], ["O", 0.9138, 0.3989, 0.7518], ["O", 0.0135, 0.5035, 0.6281], ["O", 0.6763, 0.8283, 0.9636], ["O", 0.6325, 0.51, 0.7759], ["O", 0.2029, 0.5558, 0.6889], ["Hf", 0.4445, 0.1518, 0.7243], ["O", 0.1739, 0.3356, 0.964], ["Sr", 0.0098, 0.6534, 0.9305], ["O", 0.9849, 0.1973, 0.6878], ["O", 0.8696, 0.1624, 0.6284], ["O", 0.5729, 0.7518, 0.6822], ["O", 0.5105, 0.6395, 0.9153], ["Hf", 0.4011, 0.6972, 0.7108], ["O", 0.9356, 0.3508, 0.8544], ["O", 0.9442, 0.2672, 0.7967], ["O", 0.2503, 0.3738, 0.7854], ["O", 0.6471, 0.1437, 0.9093], ["Hf", 0.1027, 0.4301, 0.7743], ["Hf", 0.1828, 0.6533, 0.6519], ["O", 0.3201, 0.17, 0.9644], ["Hf", 0.3006, 0.0012, 0.9401], ["O", 0.5114, 0.519, 0.6274], ["Hf", 0.097, 0.1576, 0.9318], ["Hf", 0.7559, 0.2498, 0.7826], ["O", 0.1635, 0.0324, 0.914], ["O", 0.9428, 0.6996, 0.8131], ["O", 0.6953, 0.0848, 0.6876], ["O", 0.3846, 0.8318, 0.677], ["Sr", 0.5492, 0.899, 0.926], ["O", 0.516, 0.0081, 0.6284], ["Hf", 0.6248, 0.8961, 0.7744], ["Hf", 0.8524, 0.2119, 0.718], ["O", 0.34, 0.6713, 0.9648], ["Hf", 0.0404, 0.8643, 0.7094], ["O", 0.8282, 0.6763, 0.6279], ["Hf", 0.2668, 0.7235, 0.8786], ["Hf", 0.4625, 0.3486, 0.6547], ["O", 0.9961, 0.6964, 0.7381], ["Hf", 0.7567, 0.6811, 0.8029], ["Sr", 0.2245, 0.8023, 0.7694], ["O", 0.4668, 0.5697, 0.7286], ["O", 0.9603, 0.1675, 0.9039], ["O", 0.0863, 0.7203, 0.6842], ["O", 0.169, 0.8078, 0.6263], ["O", 0.7119, 0.7015, 0.8421], ["O", 0.206, 0.5814, 0.9129], ["O", 0.8418, 0.7666, 0.6933], ["O", 0.8303, 0.6573, 0.9665], ["Hf", 0.7092, 0.693, 0.6592], ["O", 0.0686, 0.6859, 0.8641], ["O", 0.0, 0.0163, 0.9645], ["Sr", 0.9422, 0.8221, 0.8691], ["O", 0.4756, 0.0068, 0.9639], ["O", 0.0078, 0.9996, 0.6261], ["O", 0.235, 0.3504, 0.9087], ["O", 0.8235, 0.1566, 0.9644], ["O", 0.3403, 0.673, 0.6263], ["Sr", 0.296, 0.9929, 0.6593], ["O", 0.5142, 0.6809, 0.7896], ["O", 0.1628, 0.8446, 0.9653], ["O", 0.6228, 0.0437, 0.8008], ["O", 0.2779, 0.31, 0.6753], ["O", 0.2231, 0.533, 0.8598], ["O", 0.9185, 0.4152, 0.9093], ["O", 0.36, 0.2723, 0.7364], ["O", 0.6665, 0.3346, 0.9638], ["O", 0.4768, 0.8463, 0.7433], ["Hf", 0.684, 0.6701, 0.9412], ["O", 0.7747, 0.3866, 0.8133], ["Sr", 0.7873, 0.3053, 0.6536], ["Sr", 0.7219, 0.5209, 0.7252], ["Hf", 0.065, 0.383, 0.8886], ["O", 0.3037, 0.869, 0.9105], ["O", 0.3274, 0.1818, 0.6263], ["O", 0.6257, 0.5015, 0.6777], ["Hf", 0.0677, 0.1718, 0.6505], ["Hf", 0.584, 0.9227, 0.66], ["O", 0.7982, 0.866, 0.7842], ["O", 0.2746, 0.9571, 0.7246], ["O", 0.8689, 0.3988, 0.6996]]}, "structure_after_r2scan": {"lattice_angstrom": [[9.228, 5.328, 0.0], [-9.228, 5.328, 0.0], [0.0, 0.0, 46.31]], "sites_fractional": [["Si", 0.9995, 0.4984, 0.5912], ["Si", 0.166, 0.8284, 0.5917], ["Si", 0.0004, 0.0001, 0.592], ["Si", 0.1652, 0.3359, 0.5911], ["Si", 0.3359, 0.668, 0.591], ["Si", 0.3307, 0.1713, 0.5917], ["Si", 0.5021, 0.5048, 0.5916], ["Si", 0.6702, 0.8337, 0.592], ["Si", 0.504, 0.0007, 0.5921], ["Si", 0.6581, 0.332, 0.591], ["Si", 0.8346, 0.668, 0.5922], ["Si", 0.8294, 0.1619, 0.5933], ["C", 0.1666, 0.6644, 0.5774], ["C", 0.3339, 0.0015, 0.5801], ["C", 0.1649, 0.1677, 0.5779], ["C", 0.3341, 0.5012, 0.5782], ["C", 0.5029, 0.8343, 0.5783], ["C", 0.4959, 0.3352, 0.5774], ["C", 0.6687, 0.6684, 0.5781], ["C", 0.8341, 0.9999, 0.5784], ["C", 0.6666, 0.1682, 0.5784], ["C", 0.8316, 0.4989, 0.5791], ["C", 0.0018, 0.8338, 0.5787], ["C", 0.996, 0.3307, 0.5786], ["Si", 0.1665, 0.6659, 0.5371], ["Si", 0.3335, 0.0005, 0.5381], ["Si", 0.1663, 0.1667, 0.5374], ["Si", 0.3336, 0.5001, 0.5374], ["Si", 0.5009, 0.8335, 0.5375], ["Si", 0.4988, 0.3336, 0.5371], ["Si", 0.667, 0.6671, 0.5375], ["Si", 0.8335, 0.0, 0.5377], ["Si", 0.667, 0.1669, 0.5377], ["Si", 0.833, 0.4997, 0.5378], ["Si", 0.0002, 0.8334, 0.5377], ["Si", 0.9986, 0.3323, 0.5376], ["C", 0.1667, 0.5, 0.5239], ["C", 0.3333, 0.8333, 0.5239], ["C", 0.1667, 1.0, 0.5239], ["C", 0.3333, 0.3333, 0.5239], ["C", 0.5, 0.6667, 0.5239], ["C", 0.5, 0.1667, 0.5239], ["C", 0.6667, 0.5, 0.5239], ["C", 0.8333, 0.8333, 0.5239], ["C", 0.6667, 1.0, 0.5239], ["C", 0.8333, 0.3333, 0.5239], ["C", 0.0, 0.6667, 0.5239], ["C", 0.0, 0.1667, 0.5239], ["Si", 0.1667, 0.5, 0.483], ["Si", 0.3333, 0.8333, 0.483], ["Si", 0.1667, 1.0, 0.483], ["Si", 0.3333, 0.3333, 0.483], ["Si", 0.5, 0.6667, 0.483], ["Si", 0.5, 0.1667, 0.483], ["Si", 0.6667, 0.5, 0.483], ["Si", 0.8333, 0.8333, 0.483], ["Si", 0.6667, 1.0, 0.483], ["Si", 0.8333, 0.3333, 0.483], ["Si", 0.0, 0.6667, 0.483], ["Si", 0.0, 0.1667, 0.483], ["C", 0.1667, 0.6667, 0.4694], ["C", 0.3333, 0.0, 0.4694], ["C", 0.1667, 0.1667, 0.4694], ["C", 0.3333, 0.5, 0.4694], ["C", 0.5, 0.8333, 0.4694], ["C", 0.5, 0.3333, 0.4694], ["C", 0.6667, 0.6667, 0.4694], ["C", 0.8333, 0.0, 0.4694], ["C", 0.6667, 0.1667, 0.4694], ["C", 0.8333, 0.5, 0.4694], ["C", 0.0, 0.8333, 0.4694], ["C", 0.0, 0.3333, 0.4694], ["Si", 0.1667, 0.6667, 0.4286], ["Si", 0.3333, 0.0, 0.4286], ["Si", 0.1667, 0.1667, 0.4286], ["Si", 0.3333, 0.5, 0.4286], ["Si", 0.5, 0.8333, 0.4286], ["Si", 0.5, 0.3333, 0.4286], ["Si", 0.6667, 0.6667, 0.4286], ["Si", 0.8333, 0.0, 0.4286], ["Si", 0.6667, 0.1667, 0.4286], ["Si", 0.8333, 0.5, 0.4286], ["Si", 0.0, 0.8333, 0.4286], ["Si", 0.0, 0.3333, 0.4286], ["C", 1.0, 0.5, 0.4152], ["C", 0.1667, 0.8333, 0.4152], ["C", 0.0, 0.0, 0.4152], ["C", 0.1667, 0.3333, 0.4152], ["C", 0.3333, 0.6667, 0.4152], ["C", 0.3333, 0.1667, 0.4152], ["C", 0.5, 0.5, 0.4152], ["C", 0.6667, 0.8333, 0.4152], ["C", 0.5, 1.0, 0.4152], ["C", 0.6667, 0.3333, 0.4152], ["C", 0.8333, 0.6667, 0.4152], ["C", 0.8333, 0.1667, 0.4152], ["Si", 1.0, 0.5, 0.3743], ["Si", 0.1667, 0.8333, 0.3743], ["Si", 0.0, 0.0, 0.3743], ["Si", 0.1667, 0.3333, 0.3743], ["Si", 0.3333, 0.6667, 0.3743], ["Si", 0.3333, 0.1667, 0.3743], ["Si", 0.5, 0.5, 0.3743], ["Si", 0.6667, 0.8333, 0.3743], ["Si", 0.5, 1.0, 0.3743], ["Si", 0.6667, 0.3333, 0.3743], ["Si", 0.8333, 0.6667, 0.3743], ["Si", 0.8333, 0.1667, 0.3743], ["C", 0.1667, 0.6667, 0.3607], ["C", 0.3333, 0.0, 0.3607], ["C", 0.1667, 0.1667, 0.3607], ["C", 0.3333, 0.5, 0.3607], ["C", 0.5, 0.8333, 0.3607], ["C", 0.5, 0.3333, 0.3607], ["C", 0.6667, 0.6667, 0.3607], ["C", 0.8333, 0.0, 0.3607], ["C", 0.6667, 0.1667, 0.3607], ["C", 0.8333, 0.5, 0.3607], ["C", 0.0, 0.8333, 0.3607], ["C", 0.0, 0.3333, 0.3607], ["H", 0.1667, 0.6667, 0.3376], ["H", 0.3333, 0.0, 0.3376], ["H", 0.1667, 0.1667, 0.3376], ["H", 0.3333, 0.5, 0.3376], ["H", 0.5, 0.8333, 0.3376], ["H", 0.5, 0.3333, 0.3376], ["H", 0.6667, 0.6667, 0.3376], ["H", 0.8333, 0.0, 0.3376], ["H", 0.6667, 0.1667, 0.3376], ["H", 0.8333, 0.5, 0.3376], ["H", 0.0, 0.8333, 0.3376], ["H", 0.0, 0.3333, 0.3376], ["Si", 0.9927, 0.4899, 0.9994], ["Si", 0.1639, 0.831, 0.0009], ["Si", 0.9976, 0.9982, 0.0003], ["Si", 0.1655, 0.3305, 0.0004], ["Si", 0.3333, 0.6658, 0.9995], ["Si", 0.3284, 0.1649, 0.9996], ["Si", 0.4994, 0.4978, 0.0002], ["Si", 0.6687, 0.8308, 0.9995], ["Si", 0.4962, 0.9996, 0.9995], ["Si", 0.6652, 0.3313, 0.999], ["Si", 0.8337, 0.6614, 0.0017], ["Si", 0.8297, 0.1604, 0.0002], ["C", 0.1635, 0.6621, 0.0124], ["C", 0.3306, 0.999, 0.0136], ["C", 0.1647, 0.1648, 0.0139], ["C", 0.3328, 0.4987, 0.0133], ["C", 0.5008, 0.8334, 0.0123], ["C", 0.4978, 0.3306, 0.0125], ["C", 0.6658, 0.6638, 0.0136], ["C", 0.8311, 0.9962, 0.0138], ["C", 0.6641, 0.1645, 0.0132], ["C", 0.8307, 0.4949, 0.0143], ["C", 0.9985, 0.8315, 0.0138], ["C", 0.9981, 0.3278, 0.0135], ["Si", 0.1658, 0.6654, 0.0539], ["Si", 0.3329, 0.0001, 0.0544], ["Si", 0.1663, 0.1663, 0.0544], ["Si", 0.3332, 0.4997, 0.0542], ["Si", 0.5005, 0.8337, 0.0538], ["Si", 0.4996, 0.3327, 0.054], ["Si", 0.6663, 0.6662, 0.0544], ["Si", 0.8327, 0.9993, 0.0544], ["Si", 0.6661, 0.1664, 0.054], ["Si", 0.8327, 0.4986, 0.0545], ["Si", 0.9999, 0.8332, 0.0545], ["Si", 0.9996, 0.3322, 0.0542], ["C", 0.1667, 0.5, 0.0678], ["C", 0.3333, 0.8333, 0.0678], ["C", 0.1667, 1.0, 0.0678], ["C", 0.3333, 0.3333, 0.0678], ["C", 0.5, 0.6667, 0.0678], ["C", 0.5, 0.1667, 0.0678], ["C", 0.6667, 0.5, 0.0678], ["C", 0.8333, 0.8333, 0.0678], ["C", 0.6667, 1.0, 0.0678], ["C", 0.8333, 0.3333, 0.0678], ["C", 0.0, 0.6667, 0.0678], ["C", 0.0, 0.1667, 0.0678], ["Si", 0.1667, 0.5, 0.1087], ["Si", 0.3333, 0.8333, 0.1087], ["Si", 0.1667, 1.0, 0.1087], ["Si", 0.3333, 0.3333, 0.1087], ["Si", 0.5, 0.6667, 0.1087], ["Si", 0.5, 0.1667, 0.1087], ["Si", 0.6667, 0.5, 0.1087], ["Si", 0.8333, 0.8333, 0.1087], ["Si", 0.6667, 1.0, 0.1087], ["Si", 0.8333, 0.3333, 0.1087], ["Si", 0.0, 0.6667, 0.1087], ["Si", 0.0, 0.1667, 0.1087], ["C", 0.1667, 0.6667, 0.1224], ["C", 0.3333, 0.0, 0.1224], ["C", 0.1667, 0.1667, 0.1224], ["C", 0.3333, 0.5, 0.1224], ["C", 0.5, 0.8333, 0.1224], ["C", 0.5, 0.3333, 0.1224], ["C", 0.6667, 0.6667, 0.1224], ["C", 0.8333, 0.0, 0.1224], ["C", 0.6667, 0.1667, 0.1224], ["C", 0.8333, 0.5, 0.1224], ["C", 0.0, 0.8333, 0.1224], ["C", 0.0, 0.3333, 0.1224], ["Si", 0.1667, 0.6667, 0.1631], ["Si", 0.3333, 0.0, 0.1631], ["Si", 0.1667, 0.1667, 0.1631], ["Si", 0.3333, 0.5, 0.1631], ["Si", 0.5, 0.8333, 0.1631], ["Si", 0.5, 0.3333, 0.1631], ["Si", 0.6667, 0.6667, 0.1631], ["Si", 0.8333, 0.0, 0.1631], ["Si", 0.6667, 0.1667, 0.1631], ["Si", 0.8333, 0.5, 0.1631], ["Si", 0.0, 0.8333, 0.1631], ["Si", 0.0, 0.3333, 0.1631], ["C", 1.0, 0.5, 0.1766], ["C", 0.1667, 0.8333, 0.1766], ["C", 0.0, 0.0, 0.1766], ["C", 0.1667, 0.3333, 0.1766], ["C", 0.3333, 0.6667, 0.1766], ["C", 0.3333, 0.1667, 0.1766], ["C", 0.5, 0.5, 0.1766], ["C", 0.6667, 0.8333, 0.1766], ["C", 0.5, 1.0, 0.1766], ["C", 0.6667, 0.3333, 0.1766], ["C", 0.8333, 0.6667, 0.1766], ["C", 0.8333, 0.1667, 0.1766], ["Si", 1.0, 0.5, 0.2175], ["Si", 0.1667, 0.8333, 0.2175], ["Si", 0.0, 0.0, 0.2175], ["Si", 0.1667, 0.3333, 0.2175], ["Si", 0.3333, 0.6667, 0.2175], ["Si", 0.3333, 0.1667, 0.2175], ["Si", 0.5, 0.5, 0.2175], ["Si", 0.6667, 0.8333, 0.2175], ["Si", 0.5, 1.0, 0.2175], ["Si", 0.6667, 0.3333, 0.2175], ["Si", 0.8333, 0.6667, 0.2175], ["Si", 0.8333, 0.1667, 0.2175], ["C", 0.1667, 0.6667, 0.2311], ["C", 0.3333, 0.0, 0.2311], ["C", 0.1667, 0.1667, 0.2311], ["C", 0.3333, 0.5, 0.2311], ["C", 0.5, 0.8333, 0.2311], ["C", 0.5, 0.3333, 0.2311], ["C", 0.6667, 0.6667, 0.2311], ["C", 0.8333, 0.0, 0.2311], ["C", 0.6667, 0.1667, 0.2311], ["C", 0.8333, 0.5, 0.2311], ["C", 0.0, 0.8333, 0.2311], ["C", 0.0, 0.3333, 0.2311], ["H", 0.1667, 0.6667, 0.2542], ["H", 0.3333, 0.0, 0.2542], ["H", 0.1667, 0.1667, 0.2542], ["H", 0.3333, 0.5, 0.2542], ["H", 0.5, 0.8333, 0.2542], ["H", 0.5, 0.3333, 0.2542], ["H", 0.6667, 0.6667, 0.2542], ["H", 0.8333, 0.0, 0.2542], ["H", 0.6667, 0.1667, 0.2542], ["H", 0.8333, 0.5, 0.2542], ["H", 0.0, 0.8333, 0.2542], ["H", 0.0, 0.3333, 0.2542], ["O", 0.6733, 0.2625, 0.7469], ["Hf", 0.0282, 0.4825, 0.8323], ["Hf", 0.7834, 0.2726, 0.9385], ["O", 0.5036, 0.5055, 0.9639], ["Sr", 0.0598, 0.1324, 0.7812], ["O", 0.6805, 0.8363, 0.628], ["O", 0.0943, 0.043, 0.7375], ["O", 0.2664, 0.6531, 0.7446], ["O", 0.8408, 0.1292, 0.7545], ["Sr", 0.6911, 0.1063, 0.859], ["O", 0.5243, 0.217, 0.6829], ["O", 0.9696, 0.4644, 0.9649], ["O", 0.6272, 0.3262, 0.6257], ["O", 0.1342, 0.3221, 0.7378], ["Sr", 0.5102, 0.6138, 0.8598], ["Hf", 0.3348, 0.5079, 0.9381], ["O", 0.1753, 0.6123, 0.8025], ["Hf", 0.5034, 0.5496, 0.7675], ["O", 0.823, 0.7015, 0.9087], ["O", 0.1778, 0.0603, 0.6832], ["O", 0.1595, 0.3369, 0.6262], ["Hf", 0.1017, 0.6032, 0.7165], ["O", 0.4785, 0.8198, 0.8678], ["Hf", 0.2297, 0.23, 0.7151], ["O", 0.9735, 0.4342, 0.7508], ["O", 0.0082, 0.5009, 0.6274], ["O", 0.6791, 0.8221, 0.9635], ["O", 0.6912, 0.5586, 0.7744], ["O", 0.2588, 0.6089, 0.6883], ["Hf", 0.4934, 0.1373, 0.7227], ["O", 0.179, 0.3323, 0.9645], ["Sr", 0.0145, 0.6446, 0.9307], ["O", 0.0332, 0.1993, 0.688], ["O", 0.8122, 0.1444, 0.6287], ["O", 0.6225, 0.7945, 0.6815], ["O", 0.5178, 0.6344, 0.9144], ["Hf", 0.4547, 0.7507, 0.7096], ["O", 0.9434, 0.2949, 0.8561], ["O", 0.0108, 0.3237, 0.7988], ["O", 0.3122, 0.4145, 0.7847], ["O", 0.6472, 0.1346, 0.9096], ["Hf", 0.1681, 0.4747, 0.7722], ["Hf", 0.1756, 0.6465, 0.6503], ["O", 0.3131, 0.1578, 0.9637], ["Hf", 0.3071, 0.991, 0.9398], ["O", 0.5138, 0.5143, 0.6271], ["Hf", 0.1125, 0.1471, 0.9344], ["Hf", 0.8104, 0.2887, 0.7807], ["O", 0.1715, 0.0215, 0.9136], ["O", 0.0123, 0.7969, 0.8094], ["O", 0.7497, 0.1253, 0.6893], ["O", 0.4621, 0.9042, 0.682], ["Sr", 0.5543, 0.8913, 0.9271], ["O", 0.5176, 0.998, 0.6273], ["Hf", 0.6711, 0.9439, 0.7741], ["Hf", 0.9169, 0.2418, 0.7162], ["O", 0.3423, 0.6641, 0.9642], ["Hf", 0.0736, 0.8857, 0.7101], ["O", 0.836, 0.6743, 0.6271], ["Hf", 0.2711, 0.7052, 0.8788], ["Hf", 0.4956, 0.3611, 0.6549], ["O", 0.0152, 0.7111, 0.7376], ["Hf", 0.8127, 0.7309, 0.8013], ["Sr", 0.2027, 0.8211, 0.776], ["O", 0.5099, 0.6073, 0.7282], ["O", 0.9665, 0.1538, 0.9088], ["O", 0.1262, 0.7508, 0.6842], ["O", 0.1687, 0.8066, 0.6267], ["O", 0.7456, 0.7129, 0.8405], ["O", 0.2117, 0.5655, 0.9125], ["O", 0.8815, 0.795, 0.691], ["O", 0.8338, 0.6539, 0.9664], ["Hf", 0.7389, 0.7145, 0.6594], ["O", 0.0802, 0.6601, 0.861], ["O", 0.9996, 0.0066, 0.9653], ["Sr", 0.9709, 0.8117, 0.867], ["O", 0.4785, 0.001, 0.964], ["O", 0.0084, 0.009, 0.6275], ["O", 0.2457, 0.3376, 0.9101], ["O", 0.8188, 0.1489, 0.9649], ["O", 0.3358, 0.6717, 0.6264], ["Sr", 0.3306, 0.9948, 0.6574], ["O", 0.5588, 0.7283, 0.7885], ["O", 0.1661, 0.8382, 0.9651], ["O", 0.6723, 0.0891, 0.8014], ["O", 0.3205, 0.3335, 0.6766], ["O", 0.2175, 0.5072, 0.8586], ["O", 0.923, 0.4029, 0.9088], ["O", 0.4174, 0.2722, 0.7341], ["O", 0.6665, 0.3288, 0.9635], ["O", 0.5432, 0.9118, 0.7406], ["Hf", 0.6924, 0.6676, 0.9405], ["O", 0.8356, 0.4221, 0.8132], ["Sr", 0.7993, 0.3301, 0.6562], ["Sr", 0.7488, 0.5192, 0.7247], ["Hf", 0.0675, 0.3572, 0.8916], ["O", 0.3006, 0.8514, 0.9101], ["O", 0.3237, 0.1875, 0.6279], ["O", 0.6608, 0.5189, 0.6767], ["Hf", 0.1299, 0.1801, 0.6523], ["Hf", 0.6431, 0.9696, 0.6577], ["O", 0.8392, 0.9159, 0.7862], ["O", 0.3, 0.9651, 0.7288], ["O", 0.9442, 0.4297, 0.6969]]}, "definitions": "The barrier for holes is the channel's valence edge less the insulator's, and that for electrons is the insulator's conduction edge less the channel's. By our own rule, the glass's valence edge passes over one filled level for every 20 anions, which in oxides usually puts it 0.2 to 0.7 eV under the highest, and with nitrogen can put it further. Its conduction edge passes over up to as many empty levels that are spread over fewer than ten atoms.", "run_times": ["r²SCAN and HSE06 on the channel's crystal (8 atoms): 8 s on 16 vCPUs (Intel Xeon).", "melt, quench and vibrations of the glass with PET-MAD, 6 runs (100 atoms): 2,120 to 2,501 s each on 4 vCPUs (AMD EPYC).", "r²SCAN relaxation of the glass in the DFT code, 6 runs (100 atoms): 233 to 700 s each on 16 vCPUs (AMD EPYC, Intel Xeon).", "levels of the glass in the DFT code, once with HSE06 and twice with dielectric-dependent PBE0, 6 runs (100 atoms): 541 to 2,048 s each on 16 vCPUs (AMD EPYC, Intel Xeon).", "melt and quench of the insulator on the channel with PET-MAD, 10 runs (272 atoms): 877 to 4,091 s each on 16 vCPUs (AMD EPYC).", "r²SCAN relaxation of the stack in the DFT code, 10 runs (368 atoms): 272 to 892 s each on 16 vCPUs (AMD EPYC, Intel Xeon)."]}